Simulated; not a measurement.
{"formula": "SiC", "space_group": "R3m", "property": "electric field gradients and quadrupole couplings", "method": {"name": "r²SCAN", "program": "our DFT code", "known_error": "In our tests on 74 crystals, 83 quadrupole couplings of various elements lay typically 10% from the measured ones, and within 25% four times in five, though small ones can be far off."}, "notes": ["The gradients are for atoms at rest. Vzz is the tensor's principal value of largest size. A site's number counts its element's sites in the structure's order.", "The remaining notes are on the crystal's structure and ground state.", "The gap in r²SCAN is typically 20 to 30% too narrow, by our tests."], "caution": "The crystal's structure or ground state is in some doubt; see the notes after the results.", "values": {"sites": {"Si1": {"Vzz_1e21_V_per_m2": 0.22, "asymmetry": 0.0}, "Si2": {"Vzz_1e21_V_per_m2": 0.33, "asymmetry": 0.0}, "Si3": {"Vzz_1e21_V_per_m2": 0.29, "asymmetry": 0.0}, "Si4": {"Vzz_1e21_V_per_m2": -0.043, "asymmetry": 0.0}, "Si5": {"Vzz_1e21_V_per_m2": -0.034, "asymmetry": 0.0}, "C1": {"Vzz_1e21_V_per_m2": 0.041, "asymmetry": 0.0, "Vzz_axis": "along c (towards a neighbouring Si)"}, "C2": {"Vzz_1e21_V_per_m2": 0.047, "asymmetry": 0.0, "Vzz_axis": "along c (towards a neighbouring Si)"}, "C3": {"Vzz_1e21_V_per_m2": 0.012, "asymmetry": 0.0, "Vzz_axis": "along c (towards a neighbouring Si)"}, "C4": {"Vzz_1e21_V_per_m2": 0.2, "asymmetry": 0.0, "Vzz_axis": "along c (towards a neighbouring Si)"}, "C5": {"Vzz_1e21_V_per_m2": 0.2, "asymmetry": 0.0, "Vzz_axis": "along c (towards a neighbouring Si)"}}}, "structure": {"cell": {"a": 3.078, "c": 37.774}, "sites": [["Si", "3a", 0, 0, 0], ["Si", "3a", 0, 0, 0.1334], ["Si", "3a", 0, 0, 0.2668], ["Si", "3a", 0, 0, 0.5334], ["Si", "3a", 0, 0, 0.7334], ["C", "3a", 0, 0, 0.05], ["C", "3a", 0, 0, 0.1834], ["C", "3a", 0, 0, 0.3167], ["C", "3a", 0, 0, 0.5835], ["C", "3a", 0, 0, 0.7835]], "relaxed_in": "r²SCAN", "starting_structure": "a calculated one from the Materials Project"}, "ground_state": {"method": "r²SCAN", "program": "our DFT code", "energy_above_hull_meV_per_atom": 0, "magnetic_order": "none"}, "notes_on_the_results": {"notes": ["By Löwdin's projections, C2's p orbital along the axis of Vzz holds 1.28 electrons, and the two across it 1.28 each on average; C4's p orbital along the axis of Vzz holds 1.27 electrons, and the two across it 1.29 each on average; C5's p orbital along the axis of Vzz holds 1.27 electrons, and the two across it 1.29 each on average. These counts move charge from anions to cations, so they compare only between sites with like neighbours, and to about 0.03 electron. So small an imbalance says little about the gradient.", "The remaining notes are on the crystal's structure and ground state.", "Another structure of this formula is level with the crystal within the error of its estimate. The estimate rests on a stored DFT result in VASP's r²SCAN, shifted by a fit to the scale of our DFT code's r²SCAN. Only the shift depends on a structure that a learned potential relaxed."]}, "run_times": {"this_property": ["Our DFT code, r²SCAN single point with electric field gradients (10 atoms, 361 k-points): 9 s on 4 vCPUs (Intel Xeon).", "Our DFT code, r²SCAN single point (10 atoms, 361 k-points): 10 s on 4 vCPUs (Intel Xeon).", "Together these used 76 vCPU-seconds."]}}